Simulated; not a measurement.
{"formula": "HfTiZn6", "space_group": "P4/mmm", "property": "Bader charges", "method": {"name": "r²SCAN, with Bader's analysis of the density", "program": "our DFT code", "known_error": "In our tests on over 100 crystals, our DFT code's and VASP's mean charges of an element differed by 0.01 e in the median, and by about 0.3 e at most, in perchlorates, where our DFT code's match a calculation with all the electrons."}, "notes": ["Sites are numbered by element in the order of the structure's list, and are given only where an element's atoms differ by 0.05 e or more.", "A Bader charge is not an oxidation state: in a salt it's usually smaller, and in an alloy it also counts how the atoms share the space.", "Our own script averages the atoms' charges, and gives any maximum of the density on a bond between two like atoms of a non-metal or metalloid to those atoms.", "Electrons between the atoms, as in an electride, count as an atom's unless the density has a maximum there.", "The values leave out spin–orbit coupling.", "The remaining notes are on the crystal's structure and ground state.", "r²SCAN can give a metal moments that are too large, or that the real one lacks, and can choose the wrong order."], "values": {"mean_charges_e": {"Hf": 1.37, "Ti": 1.24, "Zn": -0.43}, "charges_of_unlike_sites_e": {"Zn1": -0.48, "Zn2": -0.37, "Zn3": -0.44}, "mean_basin_volumes_Å3": {"Hf": 14.8, "Ti": 11.2, "Zn": 16.1}}, "structure": {"cell": {"a": 3.959, "c": 7.809}, "sites": [["Hf", "1a", 0, 0, 0], ["Ti", "1b", 0, 0, 0.5], ["Zn", "1c", 0.5, 0.5, 0], ["Zn", "1d", 0.5, 0.5, 0.5], ["Zn", "4i", 0, 0.5, 0.2587]], "relaxed_in": "r²SCAN", "starting_structure": "a calculated one from the Alexandria database"}, "ground_state": {"method": "r²SCAN", "program": "our DFT code", "energy_above_hull_meV_per_atom": 27, "magnetic_order": "antiferromagnetic"}, "run_times": {"this_property": ["Our DFT code, r²SCAN single point with Bader charges (16 atoms, 392 k-points, spin-polarised): 41 s on 16 vCPUs (AMD EPYC)."]}}